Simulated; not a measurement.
{"formula": "TiSe2", "space_group": "P-3m1", "property": "the elastic constants, and the bulk, shear and Young's moduli", "method": {"name": "small strains, starting from the crystal as relaxed in r²SCAN+D3", "program": "our DFT code", "run_in": "r²SCAN+D3", "as_run": ["Our DFT code strained the relaxed crystal, in r²SCAN+D3."], "by_quantity": ["bulk modulus: r²SCAN+D3, Hill's mean"], "in_general": "The cell is strained slightly along each independent direction, its atoms are relaxed, and the elastic constants are read from the stresses, in the ground state's own method and magnetic order. The moduli are Hill's means for a dense polycrystal at 0 K. They say how a perfect crystal gives at first, and nothing of when it yields or breaks. Our DFT code, VASP or ABINIT gives the forces and stresses, and our own scripts fit the constants to them. Outside our DFT code they also relax the atoms, and they correct VASP's stress for its cutoff."}, "notes": ["Our DFT code strained the relaxed crystal, in r²SCAN+D3."], "caution": "Some of these results are doubtful; see the notes after them.", "values": {"bulk_modulus_in_GPa": 38, "shear_modulus_in_GPa": 26, "Young's_modulus_in_GPa": 64}, "structure": {"cell": {"a": 3.536, "c": 6.044}, "sites": [["Ti", "1a", 0, 0, 0], ["Se", "2d", "1/3", "2/3", 0.2515]], "relaxed_in": "r²SCAN+D3", "starting_structure": "a measured one from the Crystallography Open Database"}, "notes_on_the_results": {"notes": ["Elastic constants in GPa (atoms relaxed under strains of about 2%, x along a and y in the plane of a and b): C₁₁ = 121, C₁₂ = 26.7, C₁₃ = 13.1, C₃₃ = 41.6, C₄₄ = 14.6, C₁₄ = −4.5.", "A polycrystal, by Hill's mean: bulk modulus 37.8 GPa, shear modulus 26.1 GPa, Young's modulus 63.7 GPa, Poisson's ratio 0.22. The crystal is so anisotropic that the mean is only a rough guide, since Reuss's and Voigt's bounds put the shear modulus between 21.7 and 30.5 GPa."]}, "run_times": {"this_calculation": ["Our DFT code, r²SCAN+D3 relaxation in a fixed cell for the elastic constants, 4 runs (3 atoms, 5,292 k-points): from 41 s (4 steps) to 2.9 min (5 steps) on 16 vCPUs, summing to 6.4 min."]}}